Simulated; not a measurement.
{"formula": "InGaS3", "space_group": "P6_1", "property": "large polarons", "method": {"name": "r²SCAN, by Fröhlich's model and Feynman's solution of it, from the band masses, the Born charges and the vibrations at Γ", "program": "dft", "known_error": "In our tests on six simple semiconductors and halides, the electrons' coupling lay within 20% of the value that follows from measurements in five (listed by Devreese, arXiv:cond-mat/0004497) and was half of it in CuCl (whose measured phonon we took from memory), and holes, edges of d or f bands and compounds of Pb, Bi or Po weren't tested."}, "notes": ["Spin–orbit coupling is left out. Where an edge is made of the levels of In, other than s levels, it can change that carrier's mass severalfold, and the other values change with the mass.", "Masses are in electron masses, at the polar phonons' energy from each band edge, and α is the Fröhlich coupling. The model leaves out short-range forces, which can trap a carrier whatever its α.", "Here k is in the reciprocal vectors of the cell that is given.", "The remaining notes are on the crystal's structure and ground state.", "The gap in r²SCAN is typically 20 to 30% too narrow, by our tests."], "values": {"electron_frohlich_coupling": 0.795, "electron_polaron_binding_meV": 28, "electron_polaron_mass_m_e": 0.3, "hole_frohlich_coupling": null, "hole_polaron_binding_meV": null, "hole_polaron_mass_m_e": null, "mean_longitudinal_polar_phonon_meV": 35}, "structure": {"cell": {"a": 6.777, "c": 18.056}, "sites": [["In", "6a", 0.003, 0.3323, 0], ["Ga", "6a", 0.0152, 0.3319, 0.6387], ["S", "6a", 0.0021, 0.7074, 0.011], ["S", "6a", 0.0295, 0.6596, 0.3523], ["S", "6a", 0.0399, 0.366, 0.1489]], "relaxed_in": "r²SCAN", "starting_structure": "a calculated one from the Materials Cloud three-dimensional crystals database, as copied in the data set Massive Atomic Diversity"}, "ground_state": {"method": "r²SCAN", "program": "dft", "energy_above_hull_meV_per_atom": 0, "magnetic_order": "none"}, "notes_on_the_results": {"notes": ["ε∞ is 5.43 and ε₀ is 9.63, and 1/ε∞ − 1/ε₀, as a mean over directions, is 0.0784. The longitudinal polar modes that screen most lie between 20 and 48 meV.", "Electrons, at Γ: the conductivity mass is 0.26, and α uses ⟨√m⟩² = 0.26. Summed over the polar modes, α is 0.79, and with a mean phonon of 35 meV the length √(ħ/2mω) is 20.6 Å. The polaron is bound by 28.3 meV, and its mass is 0.30.", "Holes, at a point near k = (0.06, 0.11, 0.33): the conductivity mass is 3.3, and α uses ⟨√m⟩² = 5.5, over 2 bands. Summed over the polar modes, α is 3.70, and with a mean phonon of 35 meV the length √(ħ/2mω) is 4.5 Å. The polaron is bound by 137 meV, and its mass is 8.1. The bands' mixing, which is left out, would make the polaron heavier. By direction and band, the masses run from about 1.5 to 11 or more, so one mass stands for them only roughly. So heavy a carrier, with so short a length, may really be a small polaron, which this model doesn't describe. The band is no ellipsoid, and by a rough estimate its warping could change the polaron's mass by over a fifth. None of these numbers for the holes counts as a value, since in some directions their band turns back short of the energy at which its mass is fitted, so that the fitted masses jump from one direction to the next.", "Each band within 0.12 eV of an edge is calculated out to 0.4 Å⁻¹ from it, and interpolated smoothly between the calculated directions. The conductivity mass is from the carriers' mean squared speed in those bands, by Boltzmann's weights. Their kT is set to two fifths of the phonons' energy, so that a parabolic band's current would be carried at that energy.", "For the coupling and the range of masses, a band is taken as a parabola in each direction, which understates α and the polaron's mass where it flattens further out. Where it doesn't reach the phonons' energy, the parabola is fitted where it comes nearest to that, and is rough. In the coupling, a split-off band counts by its Boltzmann factor at 300 K, or is left out if it's over 0.04 eV away and flat in some direction. A polaron's mass is the conductivity mass times the factor that Feynman's whole solution gives for the ellipsoid that best fits its band."]}, "run_times": {"this_property": ["r²SCAN DFPT Γ-point phonons, permittivity and Born charges with their ground state (30 atoms, 32 k-points, further k-points of its own for the field's response): 2.4 min on 16 vCPUs (AMD EPYC).", "r²SCAN single point with band energies, 2 runs (30 atoms, 32 k-points): 32 s (bands at 49 k-points) and 2.5 min (bands at 393 k-points) on 16 vCPUs (AMD EPYC).", "r²SCAN single point with band energies (30 atoms, 32 k-points, bands at 1 k-point): 15 s on 4 vCPUs (AMD EPYC).", "Together these used 89 vCPU-minutes."]}}